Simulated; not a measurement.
{"formula": "Pd2Pt2Cu3", "space_group": "C2/m", "property": "electric field gradients and quadrupole couplings", "method": {"name": "r²SCAN", "program": "our DFT code", "known_error": "These runs use's own PAW data, which differ from the ground state's."}, "notes": ["The gradients are for atoms at rest. Vzz is the tensor's principal value of largest size. A coupling is the size of eQVzz/h, for the isotope's tabulated quadrupole moment Q (Stone, IAEA, INDC(NDS)-0833, 2021). A site's number counts its element's sites in the structure's order.", "Spin–orbit coupling is left out, which can move the gradients at and beside Pt. In our tests it moved some heavy elements' by next to nothing, and Bi's in Bi₂Se₃ by over half.", "At Pd, Cu1 and Cu2, a coarser mesh of k-points may change the gradient by up to a quarter, or by 0.04 × 10²¹ V/m² where it is small.", "We haven't compared a gradient at Pt with measurement, so the known error doesn't cover it."], "caution": "Some of these results are doubtful; see the notes after them.", "structure": {"cell": {"a": 8.516, "b": 3.84, "c": 5.888, "beta": 97.35}, "sites": [["Pd", "4i", 0.1449, 0, 0.4215], ["Pt", "4i", 0.4317, 0, 0.2656], ["Cu", "2a", 0, 0, 0], ["Cu", "4i", 0.2784, 0, 0.8613]], "relaxed_in": "r²SCAN", "starting_structure": "a calculated one from the Alexandria database"}, "values": {"sites": {"Pd": {"Vzz_1e21_V_per_m2": -1.6, "asymmetry": 0.05, "isotope": "105Pd", "quadrupole_coupling_size_MHz": 25.6, "highest_NQR_line_MHz": 7.67}, "Pt": {"Vzz_1e21_V_per_m2": 0.94, "asymmetry": 0.97, "Vzz_axis": "towards a neighbouring Cu"}, "Cu1": {"Vzz_1e21_V_per_m2": 1.73, "asymmetry": 0.23, "isotope": "63Cu", "quadrupole_coupling_size_MHz": 9.18, "highest_NQR_line_MHz": 4.63}, "Cu2": {"Vzz_1e21_V_per_m2": -0.63, "asymmetry": 0.32, "isotope": "63Cu", "quadrupole_coupling_size_MHz": 3.36, "highest_NQR_line_MHz": 1.71}}}, "ground_state": {"method": "r²SCAN", "program": "our DFT code", "energy_above_hull_meV_per_atom": 35, "magnetic_order": "none"}, "notes_on_the_results": {"notes": ["At Pt, a coarser mesh of k-points changes the gradient by 5%.", "By Löwdin's projections in our DFT code, Pt's d orbitals hold 9.17 electrons, and dxy + dx²−y² − (dxz + dyz)/2 − dz² is +0.01, with z along the axis of Vzz. These counts move charge from anions to cations, so they compare only between sites with like neighbours, and to about 0.03 electron. A positive imbalance makes Vzz more positive, but uneven p orbitals, which aren't counted, often outweigh it.", "The gradient at Pd and Pt is what is left of large parts that cancel. In our repeats of gradients over 0.3 × 10²¹ V/m² that passed our other checks, our DFT code's and VASP's sizes differed by over a quarter at 3 of 36 sites of Pd.", "Where the asymmetry is near 1, Vzz's sign and axis say little."]}, "run_times": {"this_property": ["Our DFT code, r²SCAN single point with electric field gradients (7 atoms, 4,608 k-points): 67 s on 16 vCPUs (Intel Xeon).", "Our DFT code, r²SCAN single point with electric field gradients on a coarser k-mesh as a check (7 atoms, 1,944 k-points): 74 s on 4 vCPUs (Intel Xeon).", "Our DFT code, r²SCAN single point (7 atoms, 980 k-points): 19 s on 16 vCPUs (AMD EPYC).", "Together these used 28 vCPU-minutes."]}}